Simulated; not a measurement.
{"formula": "FeAl2Se3S", "space_group": "P1", "property": "electric field gradients and quadrupole couplings", "method": {"name": "r²SCAN", "program": "dft", "known_error": "In our tests on 74 crystals, none a known magnet or with a U, 83 quadrupole couplings lay typically 10% from the measured ones, but small ones can be far off, and in four salts with nearly degenerate d orbitals Fe's Mössbauer splittings were mostly 1.6 to 3 times too large."}, "notes": ["The gradients are for atoms at rest. Vzz is the tensor's principal value of largest size. A coupling is the size of eQVzz/h, for the isotope's tabulated quadrupole moment Q (Stone, IAEA, INDC(NDS)-0833, 2021). A site's number counts its element's sites in the structure's order.", "The gradients are those of the magnetic state, whose order, uneven filling of the orbitals or slight distortion can give a site a gradient or an asymmetry that the structure's symmetry forbids. Where it makes a site's atoms differ, the largest is given. An NQR line leaves out the hyperfine field of that order, which would split it.", "The remaining notes are on the crystal's structure and ground state.", "r²SCAN can choose the wrong magnetic order, or give one to a crystal that really has none."], "caution": "Some of these results are doubtful; see the notes after them.", "values": {"sites": {"Fe": {"Vzz_1e21_V_per_m2": 13.5, "asymmetry": 0.95}, "Al1": {"Vzz_1e21_V_per_m2": -0.27, "asymmetry": 0.48, "Vzz_axis": "at 23° to its shortest bond (to S)", "isotope": "27Al", "quadrupole_coupling_size_MHz": 0.968, "highest_NQR_line_MHz": 0.279}, "Al2": {"Vzz_1e21_V_per_m2": -0.26, "asymmetry": 0.65, "Vzz_axis": "towards a neighbouring S", "isotope": "27Al", "quadrupole_coupling_size_MHz": 0.935, "highest_NQR_line_MHz": 0.262}, "Se1": {"Vzz_1e21_V_per_m2": -14.2, "asymmetry": 0.52}, "Se2": {"Vzz_1e21_V_per_m2": -14.6, "asymmetry": 0.55}, "Se3": {"Vzz_1e21_V_per_m2": -14.1, "asymmetry": 0.54}, "S": {"Vzz_1e21_V_per_m2": -6.96, "asymmetry": 0.5, "isotope": "33S", "quadrupole_coupling_size_MHz": 11.7, "highest_NQR_line_MHz": 6.08}}}, "structure": {"cell": {"a": 5.559, "b": 5.622, "c": 6.581, "alpha": 115.2, "beta": 114.11, "gamma": 90.72}, "sites": [["Fe", "1a", 0, 0, 0], ["Al", "1a", 0.5156, 0.5148, 0.0051], ["Al", "1a", 0.7574, 0.269, 0.5118], ["Se", "1a", 0.1368, 0.1341, 0.7443], ["Se", "1a", 0.3894, 0.882, 0.2686], ["Se", "1a", 0.8932, 0.4051, 0.2689], ["S", "1a", 0.6382, 0.6209, 0.7582]], "relaxed_in": "r²SCAN", "starting_structure": "a calculated one from the Open Quantum Materials Database"}, "ground_state": {"method": "r²SCAN", "program": "dft", "energy_above_hull_meV_per_atom": 18, "magnetic_order": "antiferromagnetic"}, "notes_on_the_results": {"notes": ["By Löwdin's projections, Al1's p orbital along the axis of Vzz holds 0.54 electrons, and the two across it 0.55 each on average; Al2's p orbital along the axis of Vzz holds 0.55 electrons, and the two across it 0.56 each on average. These counts move charge from anions to cations, so they compare only between sites with like neighbours, and to about 0.03 electron. In our tests an imbalance of under 0.2 electron followed the gradient poorly.", "Where the asymmetry is near 1, Vzz's sign and axis say little.", "The remaining notes are on the crystal's structure and ground state.", "Without a U, the gap in r²SCAN of a compound with moments on an open d shell can be several times too narrow."]}, "run_times": {"this_property": ["r²SCAN single point with electric field gradients (14 atoms, 144 k-points, spin-polarised): 2.0 min on 16 vCPUs (AMD EPYC).", "r²SCAN single point (14 atoms, 144 k-points, spin-polarised): 2.4 min on 16 vCPUs (AMD EPYC).", "Together these used 70 vCPU-minutes."]}}